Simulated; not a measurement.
{"formula": "Sc2SbP", "space_group": "R-3m", "property": "Mössbauer parameters", "of": {"nucleus": "121Sb"}, "method": {"name": "r²SCAN", "program": "dft", "known_error": "In our tests its isomer shifts missed 16 measured ones by 0.5 mm/s on average, and its quadrupole couplings missed 83 measured ones of various elements, three of them Sb's, by 10% in the median."}, "notes": ["The parameters are for atoms at rest. Velocities are for the γ ray of 37.13 keV. The coupling is eQVzz, for the ground level's tabulated quadrupole moment Q of −543 mb (Stone, IAEA, INDC(NDS)-0833, 2021).", "The isomer shift is against InSb, from the density at the nucleus by a straight line that is fitted to the measured shifts of 16 sites. In our tests that line put InSb itself at +0.47 mm/s, and not at zero. How well it ranks similar crystals hasn't been tested.", "Spin–orbit coupling is left out, which can move the gradients at and beside Sb. In our tests it moved some heavy elements' by next to nothing, and Bi's in Bi₂Se₃ by over half."], "structure": {"cell": {"a": 3.913, "c": 19.793}, "sites": [["Sc", "6c", 0, 0, 0.2403], ["Sb", "3a", 0, 0, 0], ["P", "3b", 0, 0, 0.5]], "relaxed_in": "r²SCAN", "starting_structure": "a calculated one from the Alexandria database"}, "values": {"sites": {"Sb": {"isomer_shift_mm_per_s": 1.09, "quadrupole_coupling_mm_per_s": 1.81, "Vzz_1e21_V_per_m2": -4.14, "asymmetry": 0, "Vzz_axis": "along c"}}}, "ground_state": {"method": "r²SCAN", "program": "dft", "energy_above_hull_meV_per_atom": 35, "magnetic_order": "none"}, "notes_on_the_results": {"notes": ["By Löwdin's projections, Sb's valence shell holds 1.60 s and 4.01 p electrons, of which the p orbital along the axis of Vzz holds 1.37 electrons, and the two across it 1.32 each on average. These counts move charge from anions to cations, so they compare only between sites with like neighbours, and to about 0.03 electron. In our tests an imbalance of under 0.2 electron followed the gradient poorly. In a few test crystals an s electron was worth about −19 mm/s of shift, and a p electron +1."]}, "run_times": {"this_property": ["r²SCAN single point with electric field gradients, 2 runs (4 atoms): 8 s (5,324 k-points) and 19 s (13,500 k-points) on 16 vCPUs.", "r²SCAN single point (4 atoms, 2,916 k-points): 32 s on 4 vCPUs (Intel Xeon).", "Together these used 9.3 vCPU-minutes."]}}